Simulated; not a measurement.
{"formula": "C13H17NO3", "space_group": "Cc", "property": "relaxed structure and formation energy", "method": {"name": "r²SCAN+rVV10", "program": "dft", "known_error": "On molecular and organic crystals with hydrogen in our tests, none with a Hubbard U, it put 14 formation energies 0.1 eV per atom below their measured enthalpies, and made volumes 5% too small, on average. Its competing phases and elements may have used any of our builds. Put on one zero, their energies agreed within 0.13 meV per atom in nine of ten, but about one magnetic run in fifty ended in another state."}, "notes": ["The hull is built from a list of measured and predicted phases of these elements, in the same method. Most of those were relaxed by a learned potential and then loosely by DFT, which in a few left the potential's cell as it was.", "The formation energy leaves out zero-point energy, which matters with so much hydrogen, and in our tests those of compounds rich in N–H bonds lay 0.06 to 0.19 eV per atom below their measured enthalpies.", "The cohesive energy is relative to free atoms, and not to free molecules.", "An organic compound can lie far above the hull and still keep, since its bonds change only over high barriers.", "The groups are judged by their atoms' distances, and leave out bonds to metals.", "A label such as C1 counts that element's sites, in the structure's order.", "The formation energy is relative to graphite, H₂ molecules, O₂ molecules and N₂ molecules.", "Our list of phases has no other structure of this formula, so none was compared.", "In a crystal of molecules, the gap in r²SCAN+rVV10 was typically 35 to 45% narrower than by G₀W₀ in our tests."], "caution": "Some of these results are doubtful; see the notes after them.", "values": {"formation_energy_eV_per_atom": -0.255, "energy_above_hull_meV_per_atom": 148, "cohesive_energy_eV_per_atom": 4.76, "band_gap_eV": 4.02, "gap_is_direct": true, "least_direct_gap_eV": 4.02, "density_g_per_cm3": 1.31, "volume_Å3_per_atom": 8.77, "magnetic_order": "none", "covalent_groups_of_non_metals_per_formula_unit": {"C13H17NO3": 1}, "dimensions_of_bonding": 0, "is_polar": true, "nearest_neighbours_Å": {"H–O": 0.97, "H–N": 1.02, "C–H": 1.08, "C–O": 1.22, "C–N": 1.34, "C–C": 1.39}, "neighbours": {"C1": "1 O at 1.24 Å, 1 N at 1.34 Å and 1 C at 1.50 Å", "C2, C10 and C12": "3 H at 1.09 Å and 1 C at 1.50 to 1.53 Å", "C3": "1 H at 1.10 Å, 1 O at 1.41 Å and 2 C at 1.51 and 1.57 Å", "C4": "3 C (2 at 1.40 and 1 at 1.51 Å)", "C5, C6, C7, C8 and C9": "1 H at 1.08 to 1.09 Å and 2 C at 1.39 to 1.40 Å (C–C–C 119 to 121°)", "C11": "1 O at 1.22 Å and 2 C at 1.50 and 1.54 Å", "C13": "1 N at 1.45 Å and 3 C (1 at 1.53, 1 at 1.54 and 1 at 1.57 Å)", "H1, H3, H4, H5, H6, H7, H8, H9, H10, H11, H12, H13, H14, H15 and H16": "1 C at 1.08 to 1.10 Å", "H2": "1 O at 0.97 Å, facing 1 O at 1.86 Å (O–H···O 140°)", "H17": "1 N at 1.02 Å, facing 1 O at 1.76 Å (N–H···O 172°)", "O1": "1 H at 0.97 Å and 1 C at 1.41 Å", "O2 and O3": "1 C at 1.22 to 1.24 Å", "N": "1 H at 1.02 Å and 2 C at 1.34 and 1.45 Å (C–N–C 121°)"}, "lowest_mixture_of_other_formulas": [{"formula": "C", "share_of_atoms": 0.324}, {"formula": "CH4", "space_group": "I-43m", "share_of_atoms": 0.294, "formation_energy_eV_per_atom": -0.258, "structure_is_from": "the Materials Project"}, {"formula": "NH3·H2O", "space_group": "Pbca", "share_of_atoms": 0.206, "formation_energy_eV_per_atom": -0.675}, {"formula": "H2O", "space_group": "R-3", "share_of_atoms": 0.176, "formation_energy_eV_per_atom": -1.067, "structure_is_from": "the Materials Project"}], "energy_above_that_mixture_meV_per_atom": 148}, "structure": {"cell": {"a": 14.759, "b": 9.381, "c": 9.51, "beta": 115.12}, "sites": [["C", "4a", 0, 0.0196, 0], ["C", "4a", 0.0191, 0.1677, 0.9604], ["C", "4a", 0.0972, 0.2745, 0.5415], ["C", "4a", 0.1651, 0.2457, 0.4631], ["C", "4a", 0.1868, 0.3533, 0.3806], ["C", "4a", 0.2035, 0.1094, 0.4652], ["C", "4a", 0.2439, 0.3244, 0.2994], ["C", "4a", 0.2594, 0.0802, 0.3823], ["C", "4a", 0.2795, 0.1872, 0.2986], ["C", "4a", 0.3168, 0.3134, 0.9494], ["C", "4a", 0.4172, 0.2412, 0.0138], ["C", "4a", 0.4448, 0.1795, 0.784], ["C", "4a", 0.4862, 0.2684, 0.933], ["H", "4a", 0.0178, 0.1752, 0.8453], ["H", "4a", 0.0546, 0.4324, 0.6247], ["H", "4a", 0.0919, 0.202, 0.0484], ["H", "4a", 0.1196, 0.2064, 0.645], ["H", "4a", 0.1579, 0.4596, 0.3799], ["H", "4a", 0.1902, 0.0257, 0.533], ["H", "4a", 0.2586, 0.4092, 0.2344], ["H", "4a", 0.263, 0.2477, 0.9708], ["H", "4a", 0.2882, -0.0262, 0.3842], ["H", "4a", 0.2889, 0.3387, 0.8262], ["H", "4a", 0.3248, 0.4143, 1.011], ["H", "4a", 0.324, 0.164, 0.2352], ["H", "4a", 0.3675, 0.2081, 0.7096], ["H", "4a", 0.4488, 0.0661, 0.8111], ["H", "4a", 0.4895, 0.199, 0.7192], ["H", "4a", 0.4632, 0.2604, 0.4673], ["H", "4a", 0.4904, 0.4428, 0.7925], ["O", "4a", 0.104, 0.4202, 0.583], ["O", "4a", 0.4399, 0.1546, 0.1192], ["O", "4a", 0.5005, 0.4895, 0.1274], ["N", "4a", 0.4832, 0.418, 0.8922]], "relaxed_in": "r²SCAN+rVV10", "before_relaxation": {"source": "a measured one from the Crystallography Open Database", "space_group": "Cc", "cell": {"a": 15.632, "b": 9.417, "c": 9.668, "beta": 111.1}, "sites": [["C", "4a", 0, 0.0214, 0], ["C", "4a", 0.0191, 0.1672, 0.9582], ["C", "4a", 0.0748, 0.2871, 0.5317], ["C", "4a", 0.1468, 0.2573, 0.4669], ["C", "4a", 0.1633, 0.3503, 0.3686], ["C", "4a", 0.1956, 0.131, 0.4966], ["C", "4a", 0.2241, 0.3159, 0.2998], ["C", "4a", 0.2575, 0.0997, 0.4248], ["C", "4a", 0.2708, 0.1918, 0.3277], ["C", "4a", 0.32, 0.3301, 0.9547], ["C", "4a", 0.41, 0.2505, 0.0115], ["C", "4a", 0.4384, 0.1892, 0.7853], ["C", "4a", 0.4793, 0.2696, 0.9347], ["H", "4a", 0.0103, 0.182, 0.8666], ["H", "4a", 0.0123, 0.456, 0.5506], ["H", "4a", 0.0753, 0.209, 0.0216], ["H", "4a", 0.0913, 0.237, 0.6166], ["H", "4a", 0.1383, 0.446, 0.3576], ["H", "4a", 0.1853, 0.079, 0.5636], ["H", "4a", 0.2333, 0.382, 0.2166], ["H", "4a", 0.2653, 0.298, 0.9776], ["H", "4a", 0.2903, 0.016, 0.4476], ["H", "4a", 0.3043, 0.354, 0.8536], ["H", "4a", 0.3193, 0.416, 0.9976], ["H", "4a", 0.3223, 0.172, 0.2786], ["H", "4a", 0.3703, 0.235, 0.7256], ["H", "4a", 0.4303, 0.08, 0.8036], ["H", "4a", 0.4733, 0.199, 0.7286], ["H", "4a", 0.4733, 0.269, 0.4856], ["H", "4a", 0.4863, 0.434, 0.8156], ["O", "4a", 0.0721, 0.4363, 0.5553], ["O", "4a", 0.4229, 0.1654, 0.112], ["O", "4a", 0.4985, 0.4946, 0.1248], ["N", "4a", 0.4857, 0.4186, 0.8995]]}}, "measured": ["The calculation began from the structure of COD 7110866 (Griesbeck et al., Chemical Communications, 2000, doi:10.1039/b000578i)."], "notes_on_the_results": {"notes": ["DFT reaches this structure both by itself and after a learned potential has taken the relaxation's first steps. No distortion of lower symmetry was looked for, except any that an order of spins or orbitals brings, so the crystal may be unstable against one.", "The crystal's relaxation moved far from the starting structure.", "Its volume ends 10% smaller than in the measured structure from which it began. The calculation leaves out thermal and zero-point expansion.", "The strongest bonds, judged by their lengths, form separate C₁₃H₁₇O₃N groups, and the shortest contact between those is H–O at 1.76 Å. Between atoms other than H it is O–N at 2.78 Å.", "No moments survive from a start with parallel spins.", "The band gap is direct, at Γ."]}, "run_times": {"relaxation_and_ground_state": ["The learned potential PET-MAD, first guess at the structure, which DFT may not use (68 atoms): 51 s on 4 vCPUs (AMD EPYC).", "r²SCAN+rVV10 single point, 2 runs (68 atoms, 18 k-points, spin-polarised): 9 to 12 s each on 16 vCPUs (AMD EPYC).", "r²SCAN+rVV10 relaxation, 5 runs (68 atoms): from 13 s (18 k-points, 2 steps) to 24 s (18 k-points, 15 steps) on 16 vCPUs, summing to 88 s.", "r²SCAN+rVV10 single point with band energies, 2 runs (68 atoms, 18 k-points): 9 s (bands at 14 k-points) and 25 s (bands at 51 k-points) on 16 vCPUs.", "Together these used 42 vCPU-minutes."]}}